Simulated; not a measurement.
{"formula": "WSe2", "space_group": "P6_3/mmc", "property": "point defect", "of": {"defect": "interstitial Zn"}, "method": {"name": "HSE06 supercell at one k-point, with the atoms relaxed from where r²SCAN+rVV10 left them after a search in PBEsol, and corrected for its size, with r²SCAN+rVV10's changes of energy in a larger supercell of 114 atoms", "program": "VASP 6.6.1, with our DFT code for the band gap and the permittivities, and pydefect 0.10.1 for the correction", "known_error": "This sort of defect wasn't checked systematically, but donors' levels deeper than 0.1 eV were 0.3 eV from measured ones on average, and anion vacancies' 0.5 eV; those tests had no larger supercell and no relaxation in the hybrid. This method failed a later check on impurities of many sorts, though it would have passed without the cases in Ge. It missed 11 of 52 measured levels, and we allowed at most a fifth. With each missed one put at a band edge, it was off by 17% of the gap on average, and a guess of mid-gap by 24%. That leaves out 54 more, which it hadn't settled or hadn't been run for. Of the 33 in hosts other than Ge it missed 2, and was off by 9%, against that guess's 24%."}, "notes": ["Charges from +2 to 0 were calculated, in a supercell of 54 atoms whose images lie 9.9 Å apart. There, at one mean-value k-point, away from Γ, VASP relaxed nine defect structures with PBEsol, and then, with r²SCAN+rVV10, the best at each charge that the defect held. A relaxation stops, often at its first step in the second functional, once it is predicted to gain under 4 meV more in the first or 8 meV in the second, and that gain is counted. One that runs out of steps may have up to 50 meV left. The size correction (after Kumagai and Oba) uses a static permittivity of 6.4 to 14.6 by axis.", "Each charge's spin was chosen at a k-point that splits degenerate levels, and in PBEsol unless another came close there, so a higher one may be the true one. Only its likeliest places were calculated, so a lower one may have been missed. Only the nearest neighbours are listed, so longer bonds may be left out.", "The remaining notes are on the crystal's structure and ground state.", "The gap in r²SCAN+rVV10 is typically 20 to 30% too narrow, by our tests."], "caution": "Some of these results are doubtful; see the notes after them.", "values": {"host_band_gap_eV": 1.52, "stable_charges": [2, 1, 0], "further_charges_may_be_stable": true, "transition_levels": [{"charges": "+2/+1", "above_valence_band_eV": 0.54, "below_conduction_band_eV": 0.98}, {"charges": "+1/0", "above_valence_band_eV": 0.9, "below_conduction_band_eV": 0.62}], "capture_of_a_carrier": {"charge_before": 0, "captures": "hole", "zero_phonon_line_eV": 0.9, "relaxation_energy_eV": 0.02, "mean_phonon_energy_meV": null, "huang_rhys_factor": null, "classical_barrier_to_nonradiative_capture_eV": null, "emission_peak_if_radiative_eV": 0.87, "emission_width_at_300_K_eV": 0.08}}, "structure": {"cell": {"a": 3.3, "c": 13.149}, "sites": [["W", "2c", "1/3", "2/3", 0.25], ["Se", "4f", "1/3", "2/3", 0.6233]], "relaxed_in": "r²SCAN+rVV10", "starting_structure": "a measured one from the Crystallography Open Database"}, "ground_state": {"method": "r²SCAN+rVV10", "program": "our DFT code", "energy_above_hull_meV_per_atom": 0, "magnetic_order": "none"}, "notes_on_the_results": {"notes": ["VASP then relaxed the perfect cell and three of the defect's structures in HSE06, on the same lattice but without dispersion forces. The perfect cell's atoms moved by up to 0.02 Å, which gained 0.13 eV, and the defect's structures were given the same moves beforehand. The valence-band top is the perfect cell's highest level, moved by r²SCAN's step from its k-point to the true top. The gap of 1.52 eV is HSE06's by our DFT code on r²SCAN's structure, plus the 0.02 eV by which relaxing widened it at the cell's k-point. These values leave out spin–orbit coupling, which narrows the ground state's gap by 0.08 eV.", "With r²SCAN+rVV10, VASP also relaxed the states that are stable or nearly so in a larger supercell, of 114 atoms whose images lie 14.4 Å apart, and corrected them likewise. That changed their energies by +0.23 eV at +2, +0.02 eV at +1 and −0.05 eV at 0. HSE06 wasn't run in that cell, and its energies at those charges are given the same changes. A still larger cell might move a level by up to as much again, either way.", "As the Fermi level rises through the gap, the defect's charge goes from +2 to +1, then 0. (+2/+1) lies 0.54 eV above the valence-band top and 0.98 eV below the conduction-band bottom. (+1/0) lies 0.90 eV above the valence-band top and 0.62 eV below the conduction-band bottom. No negative state was found to be stable in the gap.", "Counting from the valence-band top, the study from r²SCAN+rVV10's energies, in HSE06's gap of 1.50 eV on r²SCAN's structure, has (+2/+1) at 0.45 eV; (+1/0) at 0.79 eV.", "At a charge of +2, it has 6 Se at 2.58 Å. At a charge of +1, with one unpaired electron and 81% of the atoms' spin on one Zn and six W, it has 6 Se at 2.59 Å. At a charge of 0, it has 6 Se at 2.61 Å.", "The defect's own relaxation in HSE06 gained 0.00 eV at +2, 0.00 eV at +1 and 0.00 eV at 0.", "At a charge of 0 the defect can capture a hole from the valence-band top, which frees 0.90 eV. The atoms then move, by 1.4 amu^½ Å in mass-weighted distance, and give 0.02 eV to phonons, so the emission peaks at 0.87 eV. They relax too little within the cell for the phonons' energy to be told from noise, but by a classical estimate the band is 0.08 eV wide at half its height at 300 K. As it came, that energy is 18 meV, for a Huang–Rhys factor of 1.3, which is only for information. The two states' parabolas cross 7.9 eV up, which is the classical barrier to capture without light. Any error in HSE06's gap passes into these energies. With so little relaxation the barrier can't be told from noise either. In our one test, HSE06 put the emission of C in GaN 0.6 eV too low.", "No run was made at a negative charge, since the search stops where PBEsol shows no level of the defect's own for more electrons, so such a state isn't ruled out.", "The functionals r²SCAN+rVV10 and HSE06 agree that this defect can turn positive (a donor level), and that it is stable at a charge of +2, +1 and 0. A level counts here however deep it is, and needn't dope the crystal. Further charges may be stable in each. Of the levels that can be compared, (+2/+1) differs most: r²SCAN+rVV10 and HSE06 put it 30% and 36% of the way up their gaps, and differ by 6% of the gap. These results aren't independent: the hybrid starts from r²SCAN+rVV10's structures and spins and tries no other charge, and r²SCAN+rVV10 takes HSE06's band edges. The defect wasn't calculated in DD-RSH-CAM.", "Across a series of dopants between the atoms in this crystal, r²SCAN+rVV10, HSE06 and DD-RSH-CAM mostly agree on the trend of the levels that all three give as values. Among 8 dopants, 18 pairs of those levels have the same charges and lie at least 5% of the gap apart in some functional, and all three put 17 of these pairs in the same order. That leaves out any level that one of them doesn't settle, on which they may agree less. On whether a dopant can turn positive, negative, both or neither anywhere in the gap, they agree for 10 of the 11 whose stable charges all three give."]}, "run_times": {"this_property": ["Our DFT code, r²SCAN single point, 2 runs (6 atoms): 4 s (363 k-points) and 6 s (98 k-points) on 4 vCPUs.", "Our DFT code, r²SCAN single point with band energies, 3 runs (6 atoms): from 4 s (98 k-points, bands at 27 k-points) to 15 s (243 k-points, bands at 4 k-points) on 4 vCPUs, summing to 28 s.", "Our DFT code, HSE06 single point with band energies (6 atoms, 128 k-points, bands at 3 k-points): 21 s on 16 vCPUs (AMD EPYC).", "Our DFT code, r²SCAN DFPT Γ-point phonons, permittivity and Born charges with their ground state (6 atoms, 128 k-points, further k-points of its own for the field's response): 44 s on 4 vCPUs (AMD EPYC 9R45).", "pydefect, finite-size charge corrections, 13 runs: 2 to 3 s each on 4 vCPUs (AMD EPYC), summing to 33 s.", "Its runs, timed or not, include those on the perfect crystal, and the semilocal search for the defect's structures."]}}